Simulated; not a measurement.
{"formula": "Zr4CN", "space_group": "Imma", "property": "plasma frequency and Fermi velocity", "method": {"name": "r²SCAN", "program": "The DFT code and BoltzTraP2 26.3.1", "known_error": "In our tests on 28 metals, its plasma frequencies missed the measured ones by 13% in the median and were mostly too high, most of all in the magnets Fe and FeSn, at 1.7 and 2.6 times the measured."}, "notes": ["BoltzTraP2 interpolated the bands from 428 irreducible k-points. The sums over the Fermi surface are at 300 K, without spin–orbit coupling. The plasma frequency is Drude's, unscreened. All electrons are taken to have one mean free path λ, which isn't calculated. Correlations that make electrons heavier are left out.", "These are the figures of the magnetic order that is given, and can change much with that order."], "caution": "The crystal's structure or ground state is in some doubt; see the notes after the results.", "structure": {"cell": {"a": 6.603, "b": 6.585, "c": 9.294}, "sites": [["Zr", "8h", 0, 0.0087, 0.2447], ["Zr", "8i", 0.2367, 0.25, 0.0049], ["C", "4c", 0.25, 0.25, 0.25], ["N", "4a", 0, 0, 0]], "relaxed_in": "r²SCAN", "starting_structure": "a calculated one from the Alexandria database"}, "values": {"plasma_frequency_eV": 3.19, "rms_fermi_velocity_1e5_m_per_s": 4.05, "resistivity_times_mean_free_path_1e-16_ohm_m2": 20.3, "lowest_plasma_frequency_eV": 3.13, "highest_plasma_frequency_eV": 3.26, "resistivity_times_mean_free_path_along_best_axis_1e-16_ohm_m2": 19.7, "resistivity_times_mean_free_path_along_worst_axis_1e-16_ohm_m2": 21.1, "spin_polarisation_of_current_percent": 19}, "ground_state": {"method": "r²SCAN", "program": "dft", "energy_above_hull_meV_per_atom": 42, "magnetic_order": "ferromagnetic", "kind_of_order_is_decided_in_this_method": false}, "notes_on_the_results": {"notes": ["The plasma frequency is 3.26 eV along b, 3.18 along a and 3.13 along c, with a root mean square of 3.19.", "The resistivity times λ is 19.7 × 10⁻¹⁶ Ω m² along b, 20.0 along a and 21.1 along c, with a harmonic mean of 20.3.", "The mean plasma frequency is 2.46 eV for the majority spin and 2.04 eV for the minority spin, which add in squares. In these sums the two spins have 0.27 and 0.13 states per eV and atom, with root-mean-square velocities of 3.81 and 4.50 × 10⁵ m/s. With one relaxation time, the current's spin polarisation is 19%, in favour of the majority spin.", "The remaining notes are on the crystal's structure and ground state.", "Another structure of this formula, one from Alexandria in space group I4_1md, lies 8 meV per atom below the crystal.", "The magnetic order is undecided, since the lowest states are too close to rank with confidence. DFT often gives a metal weak moments that the real one lacks, so this one's may not be real."]}, "run_times": {"this_property": ["r²SCAN single point with band energies, 5 runs (12 atoms, 432 k-points, spin-polarised): from 30 s (bands at 64 k-points) to 66 s (bands at 428 k-points) on 16 vCPUs (AMD EPYC), summing to 3.7 min.", "BoltzTraP2, band interpolation and Boltzmann transport, 3 runs (12 atoms, 14 bands): from 6 s (64 irreducible k-points) to 7 s (428 irreducible k-points) on 4 vCPUs (AMD EPYC), summing to 19 s.", "Together these used 60 vCPU-minutes."]}}